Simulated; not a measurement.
{"defect": "a dangling bond on N, backed by two Si", "passivant": "H", "place": "0.6 Å into the Si from interface 1, Si(001) under Si₃N₄", "stack": "Si₃N₄ on Si(001)", "series": ["H on the dangling bonds in a stack of Si₃N₄ on Si(001)"], "model": "The clean cell has 253 atoms and is 11.5 × 11.5 Å in the plane. It repeats 19 Å of Si and 10 Å of amorphous Si₃N₄, with no vacuum. In the plane the Si has r²SCAN's lattice constant (a = 5.444 Å). The film is one small network of about 2.9 g/cm³, which stands in for the glass. 12% of its atoms are H, which its band edges and permittivity leave out. The channel's atoms with one, two and three bonds to N number 1, 6 and 2 at interface 1, and 2, 5 and 3 at interface 2. The cell has one twofold N atom and one fourfold N atom. The cell is one of 48 networks that were annealed by switching bonds under a model of springs, with 18 H atoms on chosen sorts of site. The learned potential PET-MAD relaxed the lowest, and r²SCAN chose among eight for a low energy, a clean gap, a small field in the channel and a usual density. The cell was aged until 47 anneals and pushes with PET-MAD proposed nothing that r²SCAN put 0.01 eV lower. r²SCAN then relaxed its atoms and its period. A real interface has many local structures, and this is only one.", "method": "Plane-wave PAW DFT in our DFT code, with waves that fade out about a cutoff of 510 eV and end at 561, the one k-point (¼, ¼, ¼) and 0.01 eV of Gaussian smearing. The meta-GGA r²SCAN and the screened hybrid HSE06 each relaxed all the atoms, at a fixed lattice. The learned potential PET-MAD, which knows no charge, relaxed 11 starts of the bare defect and 14 with the passivant, and proposed their forms. Rough neutral single points, and then the relaxed states' orbitals, suggested which charges could be stable with the Fermi level between about -1.5 and 2.7 eV on HSE06's scale below. No charge past ±4 was tried, nor past ±2 in a cell that differs from the clean one only by an O atom or an added H. r²SCAN relaxed the likeliest forms, and any that were built by rule, with the charge +1, 0 or −1 when bare and 0 with the passivant. In each charge that the passivated one held, it also relaxed any new form among the lowest two that another learned potential found from those forms and 32 or more distortions. HSE06 relaxed the lowest of them, and further starts. Each charge's lowest state was then solved again with a free spin and a search for lower electronic states. A charge counts only if it stays at the defect, and its periodic images are removed by this study's own solution of Komsa and Pasquarello's model for layered dielectrics. The single points are only of the charges that HSE06 holds. So small a cell can't show a shallow level. A layer's band edges are calculated apart, in the same functional on a k-mesh, and lined up by the potential at its inner atoms. They are the bulk material's, and lack a thin layer's confinement, though a monolayer's are those of the lone sheet. A crystal's have r²SCAN's shift from spin–orbit coupling, which nothing else has, and a glass's lie in the tails of its bands. No energy has vibrations or temperature.", "known_errors": "Against 10 measured activation energies of H₂'s reaction with dangling bonds and of the H's loss, with zero-point terms, HSE06 was 0.35 eV off on average (16% of their size). That missed our marks, but beat predicting no change between like cases. The others' mean misses were: HISS 0.36 eV (17%), r²SCAN 0.39 eV (18%). At the Si and Ge of a channel, its barriers counted from H₂ in the gas were on average 0.33 eV too low (21%), and its energies to free an H atom 0.48 eV too high (18%). Some of the measured barriers count from H₂ dissolved in the oxide, which could move that first error by 0.1 eV (6%) either way. Those are all in Si, SiGe, SiC or SiO₂, and no other material's, passivant's or step's energy was checked. r²SCAN's anharmonic X–H stretches were on average 2.6% from 12 measured ones, some of them on free surfaces. That failed our check, as it did no better between like cases than predicting no change. Against 10 measured levels of dangling bonds at Si and SiC under SiO₂, HSE06 was 0.58 eV off on average (28% of the gap). That failed our check, as it did no better between like cases than predicting no change. On Si its +1/0 levels were on average 0.31 eV too low (28%), and its 0/−1 levels 0.13 eV too high (12%). On SiC those of a C adatom over a second-layer C, which may not be the measured centre, were 2.01 eV too high (62%). Against 46 measured levels of main-group defects in bulk crystals, placed in the middle of such stacks' channels, HSE06 gave a value for 43, and was 0.13 eV off on average (7% of the gap). That missed our marks, but beat predicting no change between like cases. Against 24 measured levels of transition metals placed likewise, HSE06 was 0.18 eV off on average (13% of the gap). That passed our check. Against 9 measured levels in insulators, which are less surely assigned, HSE06 gave a value for 7, and was 0.54 eV off on average (8% of the insulator's calculated gap), mostly too low. That missed our marks, but beat predicting no change between like cases. Against 36 measured valence offsets at insulators, HSE06 was 0.73 eV off on average (36% of their size), mostly too low. That missed our marks, but beat predicting no change between like cases. HSE06's isotropic hyperfine couplings were a median of 22% from 9 measured ones. That missed our marks, but beat predicting no change between like cases. This stack's HSE06 barrier for holes from Si into amorphous Si₃N₄, as a mean over its interfaces, is 0.43 eV (23%) under the median of 5 laboratories' measurements. This stack's HSE06 barrier for electrons from the valence edge of Si into amorphous Si₃N₄, as a mean over its interfaces, is 0.20 eV (6%) under one laboratory's measurement. At the nitride's K centre (a dangling bond on Si with three N behind it), HSE06 had the neutral's spin on that Si, as measured, at 6 of 6 sites, and the measured negative U at 2 of 6 sites (with no value at 1). The mean of its two levels was 1.22 eV too low (27% of the gap). This is no independent check. A 4×4 k-mesh moved r²SCAN's formation energies of seven defects by up to 0.03 eV (about 1%) in a stack on Si that is 12 Å wide, and a Si vacancy's by 0.18 eV (about 5%) in one of 11 Å. The search for forms had one round unless the method says two, and it can miss a lower one, above all in a glass. After one round, a harder search put some charge over 0.1 eV lower in r²SCAN in 18 of 70 random defects, by 0.55 eV on average (19% of those formation energies) and up to 1.3. After two, a third round did so in 8 of 50 others, by 0.47 eV on average (23% of those formation energies) and up to 1.0. A state with fewer than two unpaired electrons had our DFT code's light search for lower electronic states, and its standard one lowered none of 180 such states. In 139 defects, VASP's r²SCAN levels on the same structures differed by 0.02 eV on average (0.8% of the first layer's HSE06 gap). In 73 cases drawn at random, a wider search from another seed found a passivated form over 0.1 eV lower in r²SCAN for 21, by up to 3.44 eV (74% of its binding energy). In 69 cases, VASP's r²SCAN binding energy on the same structures differed by 0.03 eV on average (0.5%).", "notes": ["The passivated site is the clean stack's own, which was built round this H.", "In each charge the search preferred forms in which the passivant stays as a cap on that atom. One with other bonds can be lower.", "The lone interstitial: In HSE06's charge +1 it brings the new bonds N139–Si178 and N215–H254.", "Bare: At a level outside the gap of Si, one of the two charges would in time give its carrier to those bands. It stays at the defect here, since this thin cell's gap is wider or its own atoms hold it.", "With the passivant: No other charge was run, as no form had an orbital at the defect that could take one in that range. This cell can't show a shallow level."], "conventions": "Edges, levels and orbitals count from each functional's own valence edge of Si, where that layer comes nearest to the bare defect, though a lone interstitial inside that layer counts from the edge at its own place. A built-in field makes that edge vary with depth, which moves any energy that changes the charge. A binding energy is what it takes to remove the passivant, and a reaction energy is negative where passivation gives energy off. An energy at an edge or at mid-gap has the Fermi level there in Si, and each defect in its lowest held charge. Atoms keep their numbers in the clean stack, added ones follow those, and z runs across the layers. Each near atom is at its periodic image nearest the defect, so a bond may cross the cell's edge. An IAO charge is an atom's charge in our DFT code's intrinsic atomic orbitals.", "band_edges_eV": {"HSE06": {"Si": {"valence": 0.0, "conduction": 1.13}, "amorphous Si₃N₄": {"valence": -1.51, "conduction": 2.93}}, "HISS": {"Si": {"valence": 0.0, "conduction": 1.41}, "amorphous Si₃N₄": {"valence": -1.79, "conduction": 3.48}}, "TASK": {"Si": {"valence": 0.0, "conduction": 1.0}, "amorphous Si₃N₄": {"valence": -1.4, "conduction": 3.11}}, "r²SCAN": {"Si": {"valence": 0.0, "conduction": 0.76}, "amorphous Si₃N₄": {"valence": -1.17, "conduction": 2.38}}, "G₀W₀ from HSE06, in the bulk crystal, on HSE06's scale, with no like correction to the defect's levels": {"known_error": "G₀W₀'s edges aren't shown to be better than the hybrids'. It has no vertex terms or vibrations, its gap of Si is 1.41 eV, or 26% over the 1.12 measured at room temperature, and a start from r²SCAN made seven crystals' gaps 6 to 15% narrower.", "Si": {"valence": -0.55, "conduction": 0.86}}}, "binding_energy_eV": {"against a free H atom": {"with both in charge 0": {"HSE06": 4.09, "HISS": 4.3, "r²SCAN": 3.88}, "at the valence edge": {"HSE06": 4.09, "HISS": 4.3, "r²SCAN": 3.88}, "at mid-gap": {"HSE06": 3.8, "HISS": 3.98, "r²SCAN": 3.66}, "at the conduction edge": {"HSE06": 3.24, "HISS": 3.27, "r²SCAN": 3.28}}, "against interstitial H, as found at one place 4.3 Å into the amorphous Si₃N₄": {"at the valence edge, where HSE06 gives that the charge +1": {"HSE06": 1.21, "r²SCAN": 1.27}, "at mid-gap, where HSE06 gives that the charge +1": {"HSE06": 1.48, "r²SCAN": 1.43}, "at the conduction edge, where HSE06 gives that the charge +1": {"HSE06": 1.48, "r²SCAN": 1.43}}}, "reaction_energy_at_mid-gap_eV": {"exchanging atoms with H₂ molecules": {"HSE06": -1.54, "HISS": -1.72, "r²SCAN": -1.32}}, "effect on the gap of Si": {"bare, it has a deep level in the gap; with the passivant, it is neutral across the gap": ["HSE06", "HISS", "r²SCAN"]}, "lowest_held_charges_as_the_Fermi_level_rises_through_that_gap": {"bare": {"HSE06": ["0", "−1"], "HISS": ["0", "−1"], "TASK": ["0", "−1"], "r²SCAN": ["0", "−1"]}, "passivated": {"HSE06": ["0"], "HISS": ["0"], "r²SCAN": ["0"]}}, "charge_transition_levels_eV": {"bare": {"+1/0": {"HSE06": -0.25, "HISS": -0.1, "TASK": -0.88, "r²SCAN": -0.67}, "0/−1": {"HSE06": 0.28, "HISS": 0.38, "TASK": 0.11, "r²SCAN": 0.16}}, "passivated": "No deep level was found."}, "agreement_of_the_functionals": {"spread_of_the_binding_energy_at_mid-gap": "0.32 eV, or 8% of HSE06's binding energy", "all_give_the_reaction_with_the_elements_one_sign": true, "all_give_one_effect_on_the_gap": true}, "bare_at_mid-gap_in_HSE06": [{"charge": "−1", "net_spin_moment_mu_B": 0, "atoms": [{"atom": "N151", "bonds_angstrom": {"Si111": 1.659, "Si113": 1.664}, "bond_angles_degrees": [131.5], "iao_charge": -1.12, "iao_charge_in_the_clean_stack": -1.0}], "largest_move_of_a_host_atom_angstrom": {"within 5 Å": 0.36, "beyond": 0.05}, "included_correction_for_periodic_images_eV": 0.09}], "passivated_in_HSE06": [{"charge": "0", "net_spin_moment_mu_B": 0, "atoms": [{"atom": "N151", "bonds_angstrom": {"H152": 1.025, "Si113": 1.755, "Si111": 1.76}, "bond_angles_degrees": [108.6, 111.4, 129.1], "iao_charge": -1.0, "iao_charge_in_the_clean_stack": -1.0}, {"atom": "H152", "bonds_angstrom": {"N151": 1.025}, "iao_charge": 0.3, "iao_charge_in_the_clean_stack": 0.3}], "distances_across_the_defect_angstrom": {"N151–H152": 1.03}, "largest_move_of_a_host_atom_angstrom": {"within 5 Å": 0.0, "beyond": 0.0}, "included_correction_for_periodic_images_eV": 0.0, "near_atoms_angstrom": {"N151": [-0.37, 0.02, -0.36], "H152": [0.37, -0.02, 0.36], "Si111": [-0.55, -1.58, -1.07], "Si113": [-0.42, 1.59, -1.14], "N227": [2.32, -0.04, 1.59], "N127": [-0.8, -2.74, 0.21], "H150": [-0.31, -1.44, 2.51], "N248": [-0.17, 2.99, -0.07], "N149": [0.19, -0.88, 3.2], "Si108": [1.4, 1.61, -2.6], "H142": [-2.44, 0.13, 2.35], "H128": [-0.07, -3.44, 0.28], "H119": [3.17, -0.31, -1.4], "Si191": [-0.03, 3.13, 1.69], "N242": [-0.45, 2.01, 2.98], "Si159": [1.92, -0.89, 3.07], "Si158": [3.49, 1.04, 0.86], "Si118": [3.38, -1.4, 1.09], "Si104": [-2.43, 1.71, -2.4]}}], "hydrogen's_vibrations_in_r²SCAN": {"charge": "0", "stretches_with_only_that_bond's_atoms_moving_per_cm": [{"bond": "N151–H152", "length_angstrom": 1.028, "with_H": {"harmonic": 3301, "anharmonic_fundamental": 3110}, "with_D": {"harmonic": 2412, "anharmonic_fundamental": 2311}}], "harmonic_modes_of_its_H_with_all_other_atoms_held_per_cm": [581, 1166, 3194], "their_zero_point_energy_eV": {"H": 0.306, "D": 0.217}}, "run_times": ["r²SCAN relaxation in our DFT code, 29 runs (253 to 254 atoms): 48 to 450 s each on 16 vCPUs (AMD EPYC, AMD EPYC 9755, Intel Xeon).", "search of the defect's forms with the learned potential PET-MAD, 4 runs (252 to 254 atoms): 232 to 314 s each on 16 vCPUs (AMD EPYC).", "r²SCAN single point with a search for lower states in our DFT code, 4 runs (253 to 254 atoms): 81 to 457 s each on 16 vCPUs (AMD EPYC, Intel Xeon).", "r²SCAN rough single points on the proposed forms in our DFT code, 8 runs (252 to 254 atoms): 60 to 201 s each on 16 vCPUs (AMD EPYC, Intel Xeon, Intel Xeon 6975P-C).", "r²SCAN relaxation in our DFT code, 9 runs (252 to 253 atoms): 11 to 20 s each on one H100.", "r²SCAN single point with a search for lower states in our DFT code, 4 runs (252 to 253 atoms): 12 to 20 s each on one H100.", "HSE06 relaxation in our DFT code, 6 runs (253 to 254 atoms): 264 to 1,405 s each on 16 vCPUs (AMD EPYC, Intel Xeon).", "HSE06 single point with a search for lower states in our DFT code, 4 runs (253 to 254 atoms): 389 to 1,078 s each on 32 vCPUs (AMD EPYC, Intel Xeon).", "HSE06 relaxation in our DFT code, 5 runs (252 to 253 atoms): 15 to 38 s each on one H100.", "HSE06 single point with a search for lower states in our DFT code, 4 runs (252 to 253 atoms): 28 to 37 s each on one H100.", "HISS single point with a search for lower states in our DFT code, 4 runs (252 to 253 atoms): 44 to 70 s each on one H100.", "HISS single point with a search for lower states in our DFT code (253 atoms): 376 s on 32 vCPUs (AMD EPYC).", "TASK single point with a search for lower states in our DFT code, 3 runs (252 atoms): 11 to 13 s each on one H100.", "TASK single point with a search for lower states in our DFT code (253 atoms): 80 s on 16 vCPUs (AMD EPYC).", "relaxations with a learned potential, and not DFT, 7 runs (253 to 254 atoms): 4 to 14 s each on one shared H100.", "r²SCAN displacements of hydrogen in our DFT code (253 atoms): 293 s on 16 vCPUs (AMD EPYC)."]}